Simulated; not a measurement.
{"formula": "Ca2MgSi2O7", "space_group": "P-42_1m", "property": "the elastic constants, and the bulk, shear and Young's moduli", "method": {"name": "small strains, starting from the crystal as relaxed in optB86b-vdW", "program": "VASP 6.6.1", "run_in": "optB86b-vdW", "as_run": ["VASP strained the relaxed crystal, in optB86b-vdW."], "in_general": "The cell is strained slightly along each independent direction, its atoms are relaxed, and the elastic constants are read from the stresses, in the ground state's own method and magnetic order. The moduli are Hill's means for a dense polycrystal at 0 K. They say how a perfect crystal gives at first, and nothing of when it yields or breaks. Our DFT code, VASP or ABINIT gives the forces and stresses, and our own scripts fit the constants to them. Outside our DFT code they also relax the atoms, and they correct VASP's stress for its cutoff."}, "notes": ["VASP strained the relaxed crystal, in optB86b-vdW."], "structure": {"cell": {"a": 7.835, "c": 4.994}, "sites": [["Ca", "4e", 0.1679, 0.6679, 0.4955], ["Mg", "2a", 0, 0, 0], ["Si", "4e", 0.3586, 0.8586, 0.0694], ["O", "2c", 0, 0.5, 0.8106], ["O", "4e", 0.3582, 0.8582, 0.7464], ["O", "8f", 0.0821, 0.1836, 0.7779]], "relaxed_in": "optB86b-vdW", "starting_structure": "a calculated one from the Materials Project"}, "values": {"bulk_modulus_in_GPa": 93, "shear_modulus_in_GPa": 39, "Young's_modulus_in_GPa": 103}, "notes_on_the_results": {"notes": ["Elastic constants in GPa (atoms relaxed under strains of about 1%, x along a and y in the plane of a and b): C₁₁ = 151, C₁₂ = 84.5, C₁₃ = 52.5, C₃₃ = 158, C₄₄ = 28.2, C₆₆ = 59.5.", "A polycrystal, by Hill's mean: bulk modulus 93.1 GPa, shear modulus 39.1 GPa, Young's modulus 103 GPa, Poisson's ratio 0.32."]}, "run_times": {"this_calculation": ["The learned potential PET-OMat, finite-difference Hessian to precondition DFT's relaxation, 5 runs (24 atoms): 11 to 21 s each on 4 vCPUs (Intel Xeon), summing to 91 s.", "VASP, optB86b-vdW relaxation in a fixed cell for the elastic constants, 5 runs (24 atoms, 72 k-points): from 1.9 min (2 steps) to 4.9 min (3 steps) on 32 vCPUs, summing to 18 min.", "Together these used 9.6 vCPU-hours."]}}